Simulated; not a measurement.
{"formula": "Y5AgSi2", "space_group": "I4/mcm", "property": "Bader charges", "method": {"name": "r²SCAN, with Bader's analysis of the density", "program": "our DFT code", "known_error": "In our tests on over 100 crystals, our DFT code's and VASP's mean charges of an element differed by 0.01 e in the median, and by about 0.3 e at most, in perchlorates, where our DFT code's match a calculation with all the electrons."}, "notes": ["A Bader charge is not an oxidation state: in a salt it's usually smaller, and in an alloy it also counts how the atoms share the space.", "Our own script averages the atoms' charges, and gives any maximum of the density on a bond between two like atoms of a non-metal or metalloid to those atoms.", "Electrons between the atoms, as in an electride, count as an atom's unless the density has a maximum there."], "values": {"mean_charges_e": {"Y": 1.38, "Ag": -2.64, "Si": -2.12}, "mean_basin_volumes_Å3": {"Y": 19.6, "Ag": 43.2, "Si": 30.8}}, "structure": {"cell": {"a": 7.505, "c": 14.39}, "sites": [["Y", "4c", 0, 0, 0], ["Y", "16l", 0.1715, 0.6715, 0.1405], ["Ag", "4a", 0, 0, 0.25], ["Si", "8h", 0.3775, 0.8775, 0]], "relaxed_in": "r²SCAN", "starting_structure": "a calculated one from the Alexandria database"}, "ground_state": {"method": "r²SCAN", "program": "our DFT code", "energy_above_hull_meV_per_atom": 35, "magnetic_order": "none"}, "run_times": {"this_property": ["Our DFT code, r²SCAN single point with Bader charges (16 atoms, 245 k-points): 39 s on 4 vCPUs (AMD EPYC)."]}}